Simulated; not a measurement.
{"formula": "KBH4", "space_group": "P4_2/nmc", "property": "point defect", "of": {"defect": "Ba on K's site"}, "method": {"name": "HSE06 supercell at one k-point, with the atoms held where r²SCAN left them after a search in PBEsol, and corrected for its size", "program": "VASP 6.6.1, with our DFT code for the band gap and the permittivities, and pydefect 0.10.1 for the correction"}, "notes": ["Charges from +1 to −3 were calculated, in a supercell of 96 atoms whose images lie 11.4 Å apart. There, at one mean-value k-point, away from Γ, VASP relaxed 21 defect structures with PBEsol, and then, with r²SCAN, the best at each charge that the defect held. A relaxation stops, often at its first step in the second functional, once it is predicted to gain under 4 meV more in the first or 8 meV in the second, and that gain is counted. One that runs out of steps may have up to 50 meV left. The size correction (after Kumagai and Oba) uses a static permittivity of 4.2 to 4.6 by axis.", "Each charge's spin was chosen at a k-point that splits degenerate levels, and in PBEsol unless another came close there, so a higher one may be the true one. Only the nearest neighbours are listed, so longer bonds may be left out.", "The remaining notes are on the crystal's structure and ground state.", "The gap in r²SCAN is typically 20 to 30% too narrow, by our tests."], "caution": "Some of these results are doubtful; see the notes after them.", "values": {"host_band_gap_eV": 7.4, "stable_charges": null, "transition_levels": [{"charges": "+1/0", "above_valence_band_eV": 6.31, "below_conduction_band_eV": 1.09}, {"charges": "0/-1", "above_valence_band_eV": null, "below_conduction_band_eV": null}]}, "structure": {"origin_choice": 2, "cell": {"a": 4.676, "c": 6.555}, "sites": [["K", "2a", 0.75, 0.25, 0.75], ["B", "2b", 0.75, 0.25, 0.25], ["H", "8g", 0.25, 0.5362, 0.6423]], "relaxed_in": "r²SCAN", "starting_structure": "a measured one, of the deuterated compound, from the Crystallography Open Database"}, "ground_state": {"method": "r²SCAN", "program": "our DFT code", "energy_above_hull_meV_per_atom": 0, "magnetic_order": "none"}, "notes_on_the_results": {"notes": ["VASP then ran HSE06 on three of the defect's structures and on the perfect cell, with the atoms held. Those are the states that were stable in r²SCAN or might become so, and the hybrid hasn't tested any other charge. The valence-band top is the perfect cell's highest level, moved by r²SCAN's step from its k-point to the true top, and the gap of 7.4 eV is HSE06's by our DFT code.", "A carrier is widely spread in the hybrid. In so small a cell its exchange with itself and the size correction then make its level too deep, so that isn't settled.", "As the Fermi level rises through the gap, the defect's charge seems to go from +1 to 0, then −1. (+1/0) lies 6.31 eV above the valence-band top and 1.09 eV below the conduction-band bottom. (0/−1) isn't settled, and came out 7.26 eV above the valence-band top and 0.14 eV below the conduction-band bottom.", "Counting from the valence-band top, the study from r²SCAN's energies, in the same gap, has (+1/0) at 6.18 eV.", "At a charge of +1, it has 12 H at 2.67 to 2.75 Å and 6 B at 3.19 to 3.27 Å, where K had 12 H at 2.76 to 2.79 Å and 6 B at 3.28 to 3.31 Å. At a charge of 0, with one unpaired electron and 54% of the atoms' spin on one Ba, it has 12 H at 2.71 to 2.76 Å and 6 B at 3.22 to 3.28 Å, where K had 12 H at 2.76 to 2.79 Å and 6 B at 3.28 to 3.31 Å. At a charge of −1, with two unpaired electrons and 49% of the atoms' spin on one Ba, it has 12 H at 2.69 to 2.91 Å and 6 B at 3.20 to 3.45 Å, where K had 12 H at 2.76 to 2.79 Å and 6 B at 3.28 to 3.31 Å.", "At a charge of −1 a carrier has a wide orbital, which in so small a cell gains up to 0.11 eV too much by exchange with itself, so it may be bound that much less.", "At a charge of −1 the extra electrons spread widely from each of the search's usual starting structures that settled in PBEsol, whose conduction band lies too low. So four distorted starting structures were relaxed again at a k-point where that band lies 0.42 eV higher. None gave a settled structure with those electrons localised in the gap. A DX centre isn't ruled out.", "HSE06 often makes so wide a gap too narrow, by a few tenths of an eV or, in the widest, by over 2 eV, so levels may lie further from one edge or both than is given, and one just inside the true gap may be missed."], "on_the_method": {"known_error": "Twenty donors' levels were 0.13 eV from measured ones on average, but the eight deeper than 0.1 eV were 0.3 off and the worst 1.2."}}, "run_times": {"this_property": ["Our DFT code, r²SCAN single point (12 atoms, 64 k-points): 6 s on 4 vCPUs (AMD EPYC).", "Our DFT code, HSE06 single point with band energies (12 atoms, 32 k-points, bands at 2 k-points): 12 s on 16 vCPUs (AMD EPYC).", "Our DFT code, r²SCAN single point with band energies (12 atoms, 180 k-points, bands at 4 k-points): 8 s on 4 vCPUs (AMD EPYC).", "Our DFT code, r²SCAN DFPT Γ-point phonons, permittivity and Born charges with their ground state (12 atoms, 64 k-points, further k-points of its own for the field's response): 12 s on 16 vCPUs (AMD EPYC).", "pydefect, finite-size charge corrections, 26 runs: 2 to 3 s each on 4 vCPUs, summing to 60 s.", "Its runs, timed or not, include those on the perfect crystal, and the semilocal search for the defect's structures."]}}